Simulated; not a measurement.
{"formula": "PtS", "space_group": "P4_2/mmc", "property": "band gap under pressure", "method": {"name": "r²SCAN, from cells of slightly less and more volume with the shape and atoms relaxed, at 0 K", "program": "dft", "known_error": "In our tests of r²SCAN on nine mostly stiff crystals without moments, the gap's dE/d ln V was on average 1.0 eV from the measured one and its dE/dP 7 meV per GPa, though a soft crystal's error per GPa can be many times that."}, "notes": ["The slopes leave out spin–orbit coupling, which can change them."], "caution": "The crystal's structure or ground state is in some doubt; see the notes after the results.", "structure": {"cell": {"a": 3.495, "c": 6.112}, "sites": [["Pt", "2c", 0, 0.5, 0], ["S", "2e", 0, 0, 0.25]], "relaxed_in": "r²SCAN", "starting_structure": "a measured one from the Crystallography Open Database"}, "values": {"gap_slope_with_pressure_meV_per_GPa": 20.8, "gap_slope_with_log_volume_eV": -2.83, "least_direct_gap_slope_with_log_volume_eV": -2.83, "hydrostatic_bulk_modulus_GPa": 136}, "ground_state": {"method": "r²SCAN", "program": "dft", "energy_above_hull_meV_per_atom": 0, "band_gap_eV": 0.79, "band_gap_with_spin_orbit_eV": 0.7, "magnetic_order": "none"}, "notes_on_the_results": {"notes": ["With 2% less and more volume (steps of 0.02 in ln V), and the shape and atoms relaxed, the pressure changes by +2.83 and −2.60 GPa, which is a bulk modulus of 136 GPa. Each 1% of volume changes a by 0.47% and c by 0.05%.", "The r²SCAN gap changes by +56 meV when squeezed and by −57 meV when stretched, so dE/d ln V is −2.83 eV and dE/dP is 20.8 meV per GPa.", "The gap stays direct, so the least direct gap has nearly the same slope.", "The remaining notes are on the crystal's structure and ground state.", "Learned potentials relaxed some other structures of this formula and put them higher, and DFT didn't calculate them, so one may still be lower.", "At its size, the gap in r²SCAN is typically 20 to 40% too narrow, by our tests, and can be under half the real one."]}, "run_times": {"this_property": ["r²SCAN relaxation in a fixed cell, 5 runs (4 atoms, 486 k-points, 1 step): 4 s each on 4 vCPUs (AMD EPYC), summing to 20 s.", "r²SCAN single point with band energies, 3 runs (4 atoms, 294 k-points): from 7 s (bands at 60 k-points) to 8 s (bands at 47 k-points) on 4 vCPUs, summing to 23 s.", "Together these used 2.9 vCPU-minutes."]}}